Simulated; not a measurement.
{"series": "Al(CH2CHCH2)(CH3)*, on the clean faces of conductors", "what_changes": "the face", "about": "These values are gathered from the members' own records, and the series may have further members that aren't given here. A pair of members is compared in the methods that have both. The methods disagree on it if two put it in opposite orders, each by more than any stated margin, and it's otherwise too close to tell if one is within that margin. Signs are counted likewise. A percentage is null where the mean size is within the margin. Agreement between methods doesn't show that they're right.", "quantities": [{"quantity": "the energy of Al(solid) + 4 CH4(g) → Al(CH2CHCH2)(CH3)* + 4 H2(g), in eV", "methods_and_checks": ["Plane-wave PAW DFT. rev-vdW-DF2 made the structures and vibrations, from starts that learned potentials proposed, and r²SCAN+rVV10, optB88-vdW and RPBE are single points on those structures. optB88-vdW is close kin to rev-vdW-DF2, so their agreement shows little, and RPBE has no dispersion, so it binds large fragments too weakly. A star marks what is adsorbed. Each fragment is alone in its cell on a clean face, where a film that grows is crowded and rough. Energies are electronic, with no zero-point energy unless they say so. Against 9 binding energies of H, O and small molecules on Ru, Rh and Ir, derived from measurements, the mean absolute error was 0.33 eV (29% of the mean size) in rev-vdW-DF2, 0.49 (43%) in r²SCAN+rVV10, 0.33 (29%) in optB88-vdW and 0.29 (25%) in RPBE. In rev-vdW-DF2, all of them were too strong. RPBE's error is mostly that of NH₃ and two alkanes, which it binds too weakly or not at all. In rev-vdW-DF2, 7 differences between them of over 0.2 eV (0.61 on average) were 25% off, and 100% had the right sign. So rev-vdW-DF2 missed our pass mark (0.2 eV and 25%, with differences under 50% off and 85% right in sign). Trends between faces are barely tested. No measured case had a halogen, a precursor or a large ligand, or was on Mo or a compound. In all 26 whole reactions that were checked against tabulated enthalpies (of metal halides, carbonyls and RuO₄), all four methods put the way from the gaseous precursor to the film too far uphill, by a mean 1.6 to 1.9 eV a molecule (47% to 57% of the mean size). Their spread doesn't show this error, and how it's shared among the steps is unknown."], "members": [{"member": "CoAl(110)", "rev-vdW-DF2": 1.27, "r²SCAN+rVV10": 1.35, "optB88-vdW": 1.27, "RPBE": 2.77}, {"member": "IrAl(110)", "rev-vdW-DF2": 1.2, "r²SCAN+rVV10": 1.23, "optB88-vdW": 1.16, "RPBE": 2.66}, {"member": "NiAl(100)", "note": "In DFT 1 of its 5 starts didn't stay whole, and the lowest of those became Al(CH3)* + CH2CHCH2*, so this minimum may be a high and short-lived one, whose energy is no guide to how strongly the face binds it.", "rev-vdW-DF2": 1.86, "r²SCAN+rVV10": 2.28, "optB88-vdW": 1.6, "RPBE": 3.08}, {"member": "NiAl(110)", "rev-vdW-DF2": 2.59, "r²SCAN+rVV10": 2.84, "optB88-vdW": 2.4, "RPBE": 3.81}, {"member": "Ni₂Al₃(10-11)", "rev-vdW-DF2": 2.22, "r²SCAN+rVV10": 2.5, "optB88-vdW": 2.02, "RPBE": 3.4}, {"member": "RhAl(110)", "rev-vdW-DF2": 1.71, "r²SCAN+rVV10": 1.88, "optB88-vdW": 1.65, "RPBE": 3.18}], "agreement": {"margin": 0.05, "all methods but RPBE": {"on_each_member's_sign": {"agree": 6, "disagree": 0}, "on_each_pair's_order": {"agree": 14, "disagree": 0, "too_close_to_tell": 1}}, "all methods": {"on_each_member's_sign": {"agree": 6, "disagree": 0}, "on_each_pair's_order": {"agree": 14, "disagree": 1}}, "r²SCAN+rVV10 against rev-vdW-DF2": {"on_each_member's_sign": {"agree": 6, "disagree": 0}, "on_each_pair's_order": {"agree": 15, "disagree": 0}, "mean_difference": 0.205, "mean_absolute_difference_as_percent_of_the_mean_size": 11.3, "mean_absolute_difference_in_changes_between_members_as_percent_of_their_mean_size": 26.4}, "optB88-vdW against rev-vdW-DF2": {"on_each_member's_sign": {"agree": 6, "disagree": 0}, "on_each_pair's_order": {"agree": 14, "disagree": 0, "too_close_to_tell": 1}, "mean_difference": -0.125, "mean_absolute_difference_as_percent_of_the_mean_size": 6.9, "mean_absolute_difference_in_changes_between_members_as_percent_of_their_mean_size": 19.2}, "RPBE against rev-vdW-DF2": {"on_each_member's_sign": {"agree": 6, "disagree": 0}, "on_each_pair's_order": {"agree": 14, "disagree": 1}, "mean_difference": 1.34, "mean_absolute_difference_as_percent_of_the_mean_size": 74.2, "mean_absolute_difference_in_changes_between_members_as_percent_of_their_mean_size": 26.0}}}]}